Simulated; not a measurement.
{"formula": "YMg14Ga", "space_group": "P-6m2", "property": "plasma frequency and Fermi velocity", "method": {"name": "r²SCAN", "program": "The DFT code and BoltzTraP2 26.3.1", "known_error": "In our tests on 28 metals, its plasma frequencies missed the measured ones by 13% in the median and were mostly too high, most of all in the magnets Fe and FeSn, at 1.7 and 2.6 times the measured."}, "notes": ["BoltzTraP2 interpolated the bands from 308 irreducible k-points. The sums over the Fermi surface are at 300 K, without spin–orbit coupling. The plasma frequency is Drude's, unscreened. All electrons are taken to have one mean free path λ, which isn't calculated. Correlations that make electrons heavier are left out."], "caution": "The crystal's structure or ground state is in some doubt; see the notes after the results.", "structure": {"cell": {"a": 6.424, "c": 10.236}, "sites": [["Y", "1a", 0, 0, 0], ["Mg", "2h", "1/3", "2/3", 0.2392], ["Mg", "3j", 0.5067, 0.4933, 0], ["Mg", "3k", 0.4963, 0.5037, 0.5], ["Mg", "6n", 0.8356, 0.1644, 0.2607], ["Ga", "1b", 0, 0, 0.5]], "relaxed_in": "r²SCAN", "starting_structure": "a calculated one from the Alexandria database"}, "values": {"plasma_frequency_eV": 4.26, "rms_fermi_velocity_1e5_m_per_s": 5.95, "resistivity_times_mean_free_path_1e-16_ohm_m2": 17.7, "lowest_plasma_frequency_eV": 3.16, "highest_plasma_frequency_eV": 4.71, "resistivity_times_mean_free_path_along_best_axis_1e-16_ohm_m2": 14.7, "resistivity_times_mean_free_path_along_worst_axis_1e-16_ohm_m2": 30.0}, "ground_state": {"method": "r²SCAN", "program": "dft", "energy_above_hull_meV_per_atom": 96, "magnetic_order": "none"}, "notes_on_the_results": {"notes": ["The plasma frequency is 4.71 eV in the ab plane and 3.16 along c, with a root mean square of 4.26. On their own k-mesh, these sums have 0.45 states per eV and atom at the Fermi level.", "The resistivity times λ is 14.7 × 10⁻¹⁶ Ω m² in the ab plane and 30.0 along c, with a harmonic mean of 17.7.", "The remaining notes are on the crystal's structure and ground state.", "Another structure of this formula, one from the Materials Project in space group Amm2, lies 26 meV per atom below the crystal."]}, "run_times": {"this_property": ["r²SCAN single point with band energies, 7 runs (16 atoms, 144 k-points): from 11 s (bands at 30 k-points) to 73 s (bands at 320 k-points) on 16 vCPUs, summing to 3.8 min.", "BoltzTraP2, band interpolation and Boltzmann transport, 4 runs (16 atoms): from 7 s (9 bands, 30 irreducible k-points) to 10 s (10 bands, 135 irreducible k-points) on 4 vCPUs (Intel Xeon), summing to 33 s.", "Together these used 63 vCPU-minutes."]}}